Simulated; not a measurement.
{"series": "The residual resistivity of aluminides with F on sites of the other element, about 3 for each 100 of all the crystal's sites", "what_changes": "the host", "about": "These values are gathered from the members' own records, and the series may have further members that aren't given here. A pair of members is compared in the methods that have both. The methods disagree on it if two put it in opposite orders, each by more than any stated margin, and it's otherwise too close to tell if one is within that margin. Signs are counted likewise. A percentage is null where the mean size is within the margin. Agreement between methods doesn't show that they're right.", "quantities": [{"quantity": "the residual resistivity, in µΩ·cm", "methods_and_checks": ["The Kubo–Greenwood formula on plane-wave DFT in VASP, with our own extrapolation from an added scattering rate η to none, in three random supercells of about 200 sites, with their atoms at rest after relaxations by a learned potential and then PBEsol. The cells' scatter leaves a value unsure by several per cent or more, in all the methods alike, so close members' order is unsure. We didn't calculate whether a crystal would hold so much disorder. We compared about 680 of our results with about 3 defects for each 100 sites, in PBEsol, with the dilute limit by another method and program, which they needn't match exactly. In hosts with ample carriers, about 530 defects with no spin gave a median of 0.99 times that limit, with four fifths between 0.78 and 1.22 times, and all between 0.3 and 2.5. Another 70 weak scatterers, whose limit is under 5 µΩ·cm, gave 0.8 to 2.3 times, and 34 that were run with spin 0.2 to 1.9. In semimetals and other hosts with few carriers, 46 gave 0.1 to 3.3 times. That leaves out the cases that we call unresolved and ten whose guests lay in another place, and no larger amount was compared. The functionals share these errors, so their spread is no bound on them. This method narrowly passed its lab check on crystals. r²SCAN (or PBEsol, for three with moments) was off by a factor of 1.32 on average, where our limit for passing is 1.35, against the measured residual resistivities of 21 crystals with 2 to 26% of vacancies or solutes. It gave 0.6 to 1.3 times the measured value, but 3.5 times for one nitride whose perfect crystal is unstable. It put in the right order all ten pairs that differ only in amount, and whose measured values differ by over 20%. None had interstitials or exchanged atoms, and none was of NiAl, TiN, Ru, Mo, Rh or Ir."], "members": [{"member": "IrAl (CsCl type), with 2.8 for each 100 of all its sites, which is 6% of its Ir sites", "note": "In r²SCAN the cells have so few levels near the Fermi level that the extrapolation is doubtful. Spin–orbit coupling, which these values lack, raised the resistivity of a lone defect of their sort by 22% in our other runs. In the relaxation up to 4 of a cell's atoms on sites moved by over 0.6 Å, so many of its defects may have changed their form, and the name says only how they began.", "r²SCAN": 58.6, "PBEsol": 58.2, "LDA": 57.8}, {"member": "NiAl (CsCl type), with 2.8 for each 100 of all its sites, which is 6% of its Ni sites", "note": "In the relaxation up to 6 of a cell's atoms on sites moved by over 0.6 Å, so many of its defects may have changed their form, and the name says only how they began.", "r²SCAN": 30.8, "PBEsol": 29.2, "LDA": 28.7}, {"member": "RhAl (CsCl type), with 2.8 for each 100 of all its sites, which is 6% of its Rh sites", "note": "In the relaxation up to 6 of a cell's atoms on sites moved by over 0.6 Å, so many of its defects may have changed their form, and the name says only how they began.", "r²SCAN": 70.3, "PBEsol": 75.6, "LDA": 75.7}, {"member": "RuAl (CsCl type), with 2.8 for each 100 of all its sites, which is 6% of its Ru sites", "note": "In the relaxation up to 6 of a cell's atoms on sites moved by over 0.6 Å, so many of its defects may have changed their form, and the name says only how they began.", "r²SCAN": 32.5, "PBEsol": 30.9, "LDA": 30.8}], "agreement": {"margin": 2.0, "all methods": {"on_each_member's_sign": {"agree": 4, "disagree": 0}, "on_each_pair's_order": {"agree": 5, "disagree": 0, "too_close_to_tell": 1}}, "PBEsol against r²SCAN": {"on_each_member's_sign": {"agree": 4, "disagree": 0}, "on_each_pair's_order": {"agree": 5, "disagree": 0, "too_close_to_tell": 1}, "mean_difference": 0.425, "mean_absolute_difference_as_percent_of_the_mean_size": 4.6, "mean_absolute_difference_in_changes_between_members_as_percent_of_their_mean_size": 15.1}, "LDA against r²SCAN": {"on_each_member's_sign": {"agree": 4, "disagree": 0}, "on_each_pair's_order": {"agree": 5, "disagree": 0, "too_close_to_tell": 1}, "mean_difference": 0.2, "mean_absolute_difference_as_percent_of_the_mean_size": 5.2, "mean_absolute_difference_in_changes_between_members_as_percent_of_their_mean_size": 16.2}}}]}